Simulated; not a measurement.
{"formula": "Sr3WN4", "space_group": "Pmn2_1", "property": "point defect", "of": {"defect": "O on N's site", "site": ["N", "4b", 0.2023, 0.692, 0.5525]}, "method": {"name": "HSE06 supercell at one k-point, with the atoms held where r²SCAN left them after a search in PBEsol, and corrected for its size", "program": "VASP 6.6.1, with our DFT code for the band gap and the permittivities, and pydefect 0.10.1 for the correction"}, "notes": ["VASP then ran HSE06 on four of the defect's structures and on the perfect cell, with the atoms held. Those are the states that were stable in r²SCAN or might become so, and the hybrid hasn't tested any other charge. The valence-band top is the perfect cell's highest level, moved by r²SCAN's step from its k-point to the true top, and the gap of 3.1 eV is HSE06's by our DFT code. These values leave out spin–orbit coupling, which hardly changes the ground state's gap.", "Only the nearest neighbours are listed, so longer bonds may be left out.", "The remaining notes are on the crystal's structure and ground state.", "The gap in r²SCAN is typically 20 to 30% too narrow, by our tests."], "caution": "Some of these results are doubtful; see the notes after them.", "structure": {"cell": {"a": 7.922, "b": 6.885, "c": 5.69}, "sites": [["Sr", "2a", 0, 0.1437, 0], ["Sr", "4b", 0.2433, 0.3255, 0.4989], ["W", "2a", 0, 0.821, 0.4662], ["N", "2a", 0, 0.0878, 0.5459], ["N", "2a", 0, 0.8161, 0.142], ["N", "4b", 0.2023, 0.692, 0.5525]], "relaxed_in": "r²SCAN", "starting_structure": "a calculated one from the Open Quantum Materials Database"}, "values": {"host_band_gap_eV": 3.13, "stable_charges": [1, -1], "transition_levels": [{"charges": "+1/-1", "above_valence_band_eV": 2.62, "below_conduction_band_eV": 0.51}]}, "ground_state": {"method": "r²SCAN", "program": "our DFT code", "energy_above_hull_meV_per_atom": 49, "magnetic_order": "none"}, "notes_on_the_results": {"notes": ["Charges from +1 to −1 were calculated, in a supercell of 64 atoms whose images lie 11.4 Å apart. There, at one mean-value k-point, away from Γ, VASP relaxed 13 defect structures with PBEsol, and then, with r²SCAN, the best at each charge that the defect held. A relaxation stops, often at its first step in the second functional, once it is predicted to gain under 4 meV more in the first or 8 meV in the second, and that gain is counted. One that runs out of steps may have up to 50 meV left. The size correction (after Kumagai and Oba) uses a static permittivity of 8.9 to 11.7 by axis. Of three sites it is on the one that is lowest at a charge of +1, by 0.02 and 0.02 eV in PBEsol. Its other charges were started only there, and on another site its levels may differ.", "As the Fermi level rises through the gap, the defect's charge goes from +1 to −1. (+1/−1) lies 2.62 eV above the valence-band top and 0.51 eV below the conduction-band bottom. It takes more than one electron at once (negative U), and there the charge 0 lies 0.11 eV higher.", "Counting from the valence-band top, the study from r²SCAN's energies, in the same gap, has (+1/0) at 2.48 eV; (0/−1) unsettled at 2.74 eV. That study's energy at a charge of 0 isn't plain r²SCAN's, whose self-interaction tends to spread a carrier. The trapped electron's energy is taken from its orbital, as calculated in the same structure without that carrier. Not all of that study's levels are settled.", "At a charge of +1, it has 1 W at 1.93 Å and 3 Sr at 2.56 to 2.66 Å, where N had 1 W at 1.90 Å and 3 Sr at 2.56 to 2.63 Å. At a charge of −1, it has 4 Sr at 2.28 to 2.64 Å, where N had 1 W at 1.90 Å and 3 Sr at 2.56 to 2.63 Å (of which 1 W is now 3.75 Å away), and lies 1.5 Å off the site.", "With self-interaction taken out, the study in r²SCAN traps an electron 0.65 eV from the conduction-band bottom, at a charge of 0. Methods can differ by half an eV or more on such a carrier, even on one structure.", "HSE06 often makes so wide a gap too narrow, by a few tenths of an eV or, in the widest, by over 2 eV, so levels may lie further from one edge or both than is given, and one just inside the true gap may be missed.", "The remaining notes are on the crystal's structure and ground state.", "The crystal lies 49 meV per atom above another structure of this formula, one built by analogy with a form of Sr₃MoN₄, in space group C2/c."], "on_the_method": {"known_error": "Twenty donors' levels were 0.13 eV from measured ones on average, but the eight deeper than 0.1 eV were 0.3 off and the worst 1.2."}}, "run_times": {"this_property": ["Our DFT code, r²SCAN single point (16 atoms, 36 k-points): 10 s on 4 vCPUs (AMD EPYC).", "Our DFT code, HSE06 single point with band energies (16 atoms, 36 k-points, bands at 1 k-point): 65 s on 16 vCPUs (AMD EPYC).", "Our DFT code, r²SCAN single point with band energies (16 atoms, 90 k-points, bands at 4 k-points): 20 s on 4 vCPUs (AMD EPYC).", "Our DFT code, r²SCAN DFPT Γ-point phonons, permittivity and Born charges with their ground state (16 atoms, 48 k-points, further k-points of its own for the field's response): 57 s on 16 vCPUs (AMD EPYC).", "pydefect, finite-size charge corrections, 17 runs: 2 to 3 s each on 4 vCPUs (AMD EPYC), summing to 42 s.", "Its runs, timed or not, include those on the perfect crystal, and the semilocal search for the defect's structures."]}}